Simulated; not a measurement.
{"formula": "Ti10RhSb5", "space_group": "I422", "property": "Bader charges", "method": {"name": "r²SCAN, with Bader's analysis of the density", "program": "our DFT code", "known_error": "In our tests on over 100 crystals, our DFT code's and VASP's mean charges of an element differed by 0.01 e in the median, and by about 0.3 e at most, in perchlorates, where our DFT code's match a calculation with all the electrons."}, "notes": ["Sites are numbered by element in the order of the structure's list, and are given only where an element's atoms differ by 0.05 e or more.", "A Bader charge is not an oxidation state: in a salt it's usually smaller, and in an alloy it also counts how the atoms share the space.", "Our own script averages the atoms' charges, and gives any maximum of the density on a bond between two like atoms of a non-metal or metalloid to those atoms.", "Electrons between the atoms, as in an electride, count as an atom's unless the density has a maximum there.", "The values leave out spin–orbit coupling."], "structure": {"cell": {"a": 10.472, "c": 5.268}, "sites": [["Ti", "4c", 0, 0.5, 0], ["Ti", "16k", 0.0763, 0.2214, 0.7554], ["Rh", "2a", 0, 0, 0], ["Sb", "2b", 0, 0, 0.5], ["Sb", "8j", 0.3368, 0.8368, 0.25]], "relaxed_in": "r²SCAN", "starting_structure": "a calculated one, made by putting other elements into a structure from the Materials Project or the Crystallography Open Database and relaxing it with the learned potential PET-OMat"}, "values": {"mean_charges_e": {"Ti": 1.01, "Rh": -1.91, "Sb": -1.63}, "charges_of_unlike_sites_e": {"Ti1": 0.82, "Ti2": 1.05, "Sb1": -1.29, "Sb2": -1.72}, "mean_basin_volumes_Å3": {"Ti": 12.6, "Rh": 23.3, "Sb": 27.9}}, "ground_state": {"method": "r²SCAN", "program": "our DFT code", "energy_above_hull_meV_per_atom": 8, "magnetic_order": "none"}, "run_times": {"this_property": ["Our DFT code, r²SCAN single point with Bader charges (16 atoms, 320 k-points): 79 s on 4 vCPUs (AMD EPYC)."]}}